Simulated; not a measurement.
{"formula": "Ba9Nb10O30", "space_group": "P-1", "property": "electric field gradients and quadrupole couplings", "method": {"name": "r²SCAN", "program": "dft", "known_error": "In our tests on 74 crystals, 83 quadrupole couplings of various elements lay typically 10% from the measured ones, and within 25% four times in five, though small ones can be far off."}, "caution": "Some of these results are doubtful; see the notes after them.", "values": {"sites": null}, "structure": {"cell": {"a": 9.123, "b": 9.121, "c": 9.128, "alpha": 101.53, "beta": 113.55, "gamma": 90.03}, "sites": [["Ba", "1a", 0, 0, 0], ["Ba", "2i", 0.1978, 0.1052, 0.5001], ["Ba", "2i", 0.1984, 0.5984, 0.9946], ["Ba", "2i", 0.395, 0.6976, 0.4994], ["Ba", "2i", 0.3989, 0.1999, 0.0001], ["Nb", "2i", 0.0003, 0.2527, 0.7474], ["Nb", "2i", 0.1968, 0.8457, 0.746], ["Nb", "2i", 0.1979, 0.3526, 0.2529], ["Nb", "2i", 0.396, 0.4511, 0.7472], ["Nb", "2i", 0.4, 0.9497, 0.2499], ["O", "1e", 0.5, 0.5, 0], ["O", "1f", 0.5, 0, 0.5], ["O", "2i", 0.0005, 0.2466, 0.247], ["O", "2i", 0.0999, 0.0498, 0.7498], ["O", "2i", 0.1, 0.3003, 0.0001], ["O", "2i", 0.1011, 0.8047, 0.4997], ["O", "2i", 0.1016, 0.5511, 0.2462], ["O", "2i", 0.2, 0.8503, 0.25], ["O", "2i", 0.2033, 0.3477, 0.7536], ["O", "2i", 0.3004, 0.15, 0.2502], ["O", "2i", 0.2997, 0.8996, 0.9998], ["O", "2i", 0.3052, 0.3991, 0.5], ["O", "2i", 0.3045, 0.6526, 0.7532], ["O", "2i", 0.3999, 0.45, 0.2498], ["O", "2i", 0.3998, 0.9503, 0.7496], ["O", "2i", 0.4998, 0.7501, 0.2501]], "relaxed_in": "r²SCAN", "starting_structure": "a calculated one from the Materials Project"}, "ground_state": {"method": "r²SCAN", "program": "dft", "energy_above_hull_meV_per_atom": 0, "magnetic_order": "none"}, "notes_on_the_results": {"notes": ["The gradients are for atoms at rest. Vzz is the tensor's principal value of largest size, in 10²¹ V/m², and η its asymmetry. C_Q is the size of eQVzz/h, for ⁹³Nb, which has spin 9/2 and Q = −320 mb (Stone, IAEA, INDC(NDS)-0833, 2021). A site's number counts its element's sites in the structure's order. None is given as a value, since a gradient at Nb didn't settle.", "The gradient at Nb1 didn't settle, since its Vzz of about +1.79 changes by 0.56 on a coarser mesh of k-points.", "The gradient at Nb2 didn't settle, since its Vzz of about +1.76 changes by 0.56 on a coarser mesh of k-points.", "The gradient at Nb3 didn't settle, since its Vzz of about +1.78 changes by 0.54 on a coarser mesh of k-points.", "The gradient at Nb4 didn't settle, since its Vzz of about +1.67 changes by 0.55 on a coarser mesh of k-points.", "The gradient at Nb5 didn't settle, since its Vzz of about +0.12 changes by 0.51 on a coarser mesh of k-points.", "Vzz at other sites: Ba1 −1.54, Ba2 −1.07, Ba3 −0.92, Ba4 −1.08, Ba5 −1.04, O1 +1.30, O2 +0.94, O3 −1.18, O4 +1.27, O5 +1.29, O6 −1.15, O7 −1.16, O8 +1.06, O9 −1.19, O10 +1.13, O11 +1.18, O12 −1.17, O13 −1.16, O14 +1.21, O15 +1.10, O16 +1.07.", "At another element's site that isn't called unsure, a coarser mesh of k-points may change the gradient by up to a quarter, or by 0.04 × 10²¹ V/m² where it is small."]}, "run_times": {"this_property": ["r²SCAN single point with electric field gradients, 2 runs (49 atoms): 51 s (100 k-points) and 58 s (180 k-points) on 16 vCPUs (AMD EPYC)."]}}